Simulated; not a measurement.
{"formula": "Zr3RuIr2", "space_group": "Cmmm", "property": "optical response and colour of a metal", "method": {"name": "r²SCAN", "program": "dft", "known_error": "In our tests on 21 metals, its reflectance near 633 nm missed the measured one by 4 percentage points in the median, but by 19 to 28 in copper, TiN and AuAl₂, and in an earlier test by 38 in VN."}, "notes": ["The spectrum is that of independent particles, without local fields or spin–orbit coupling. The free electrons' damping isn't calculated, but taken as 0.1 eV. The transitions between bands are smeared by 0.1 eV, and their lifetimes, which would smooth peaks and dips, are left out.", "A reflectance is a flat surface's at normal incidence, and the colour is that of its mirror reflection in daylight. They and ε are means over polarisations. The film is free-standing and has that mean ε, and the sunlight is AM1.5G. The sphere is far smaller than the wavelength, and a value for a range is a mean over photon energy.", "The lowest plasmon is taken as the first energy at which ε₁ rises through zero with an ε₂ under 2, or under 5 if that zero is sharp. The strongest peak of energy loss can lie far higher. Over 8 eV ε₁ often grazes zero, so the plasmon can be many eV wide, and another zero could have counted. Its energy hasn't been tested against measurement."], "values": {"unscreened_plasma_energy_of_free_electrons_eV": 5.72, "least_unscreened_plasma_energy_over_polarisations_eV": 4.64, "polarisation_of_plasmon_and_onset": "along c", "lowest_plasmon_eV": 11.93, "interband_onset_eV": null, "reflectance_percent": {"450 nm": 48, "550 nm": 51, "633 nm": 54, "650 nm": 54}, "permittivity_at_633_nm": {"ε1": 2.7, "ε2": 24}, "interband_ε2": {"0.5 eV": 48, "0.75 eV": 31, "1 eV": 20, "1.25 eV": 18, "1.5 eV": 19, "2 eV": 23, "3 eV": 17, "5 eV": 13}, "colour_CIELAB": {"L*": 77, "a*": 2, "b*": 3, "C*": 4}, "sunlight_absorbed_by_an_opaque_piece_percent": 41, "daylight_through_a_10_nm_film_percent": 22, "width_of_hyperbolic_range_eV": 0.0, "absorption_of_a_small_sphere_in_water_um2_per_um3": {"400 to 700 nm": 12, "700 to 1350 nm": 6.0}, "mean_interband_ε2_from_800_to_2500_nm": 25}, "structure": {"cell": {"a": 4.492, "b": 13.476, "c": 3.491}, "sites": [["Zr", "2a", 0, 0, 0], ["Zr", "4i", 0, 0.3342, 0], ["Ru", "2c", 0.5, 0, 0.5], ["Ir", "4j", 0, 0.167, 0.5]], "relaxed_in": "r²SCAN", "starting_structure": "a calculated one from the Alexandria database"}, "ground_state": {"method": "r²SCAN", "program": "dft", "energy_above_hull_meV_per_atom": 81, "magnetic_order": "none"}, "notes_on_the_results": {"notes": ["The free electrons' plasma energy is 5.72 eV (5.2 along a, 4.6 along b and 7.1 along c). The plasmon is given for light polarised along c, where the crystal conducts best. That polarisation's ε₁ first rises through zero at 1.83 eV, but with an ε₂ of 13 that is too damped to count as a plasmon. The lowest zero that is sharp, or has little loss, is the plasmon at 11.93 eV.", "Up to 8 eV, the mean ε₂ of the transitions between bands has a local peak of 23 at 1.9 eV. For light polarised along c, the ε₂ of the transitions between bands is already over 1 at 0.3 eV, the lowest energy that is looked at, so no onset is given. A clear window, in which it stays under 1 just above the plasmon, is looked for only where the plasmon lies under 5 eV.", "At 633 nm, by axis, ε is 3.8 + 28i along a, 3.5 + 30i along b and 0.85 + 13i along c. Depending on the polarisation, it reflects 57% along a, 58% along b and 46% along c, a contrast of 13 points by the unrounded values.", "The absorption of a small sphere of it in water has no strong, clear peak between 0.5 and 5 eV, but rises to 41 μm² per μm³ by 5 eV. The sphere's plasmon needs ε₁ near −3.5 and a small ε₂.", "From 1.23 eV to 1.83 eV, ε₁ is negative for one polarisation and positive for another, and that is the widest of several such stretches. But to count as hyperbolic it has to be larger in size than ε₂ in both, and no such range is 0.05 eV wide. Within that stretch it comes nearest at 1.57 eV, where ε is 8.4 + 26i along a, 8.3 + 25i along b and −4.0 + 12i along c."]}, "run_times": {"this_property": ["r²SCAN single point with independent-particle optics (6 atoms, 560 k-points, 140-point k-mesh for the optics, 109 bands, k·p interpolation between the k-points): 84 s on 4 vCPUs (Intel Xeon)."]}}